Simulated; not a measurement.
{"formula": "Ce3Pt3InSn2", "space_group": "Amm2", "property": "plasma frequency and Fermi velocity", "method": {"name": "r²SCAN", "program": "The DFT code and BoltzTraP2 26.3.1", "known_error": "In our tests on 28 metals, its plasma frequencies missed the measured ones by 13% in the median and were mostly too high, most of all in the magnets Fe and FeSn, at 1.7 and 2.6 times the measured."}, "notes": ["BoltzTraP2 interpolated the bands from 1586 irreducible k-points. The sums over the Fermi surface are at 300 K, without spin–orbit coupling. The plasma frequency is Drude's, unscreened. All electrons are taken to have one mean free path λ, which isn't calculated. Correlations that make electrons heavier are left out.", "These are the figures of the magnetic order that is given, and can change much with that order.", "Where Ce's 4f states lie at the Fermi level, their correlation can make the real velocity and plasma frequency far lower.", "The remaining notes are on the crystal's structure and ground state.", "r²SCAN leaves the 4f electron of trivalent Ce at the Fermi level, which can make an insulator a metal. A partly filled 4f shell has several states in r²SCAN, and a calculation can end in one that is up to 0.1 eV per atom above the lowest.", "r²SCAN can give a metal moments that are too large, or that the real one lacks, and can choose the wrong order."], "caution": "The crystal's structure or ground state is in some doubt; see the notes after the results.", "structure": {"cell": {"a": 4.156, "b": 13.166, "c": 7.608}, "sites": [["Ce", "2a", 0, 0, 0], ["Ce", "4d", 0, 0.2069, 0.375], ["Pt", "2a", 0, 0, 0.5884], ["Pt", "4e", 0.5, 0.1664, 0.0827], ["In", "2b", 0.5, 0, 0.3339], ["Sn", "4e", 0.5, 0.1248, 0.7062]], "relaxed_in": "r²SCAN", "starting_structure": "a calculated one from the Open Quantum Materials Database"}, "values": {"plasma_frequency_eV": 1.67, "rms_fermi_velocity_1e5_m_per_s": 1.85, "resistivity_times_mean_free_path_1e-16_ohm_m2": 41.8, "lowest_plasma_frequency_eV": 1.11, "highest_plasma_frequency_eV": 2.29, "resistivity_times_mean_free_path_along_best_axis_1e-16_ohm_m2": 24.2, "resistivity_times_mean_free_path_along_worst_axis_1e-16_ohm_m2": 78.0}, "ground_state": {"method": "r²SCAN", "program": "dft", "energy_above_hull_meV_per_atom": 0, "magnetic_order": "antiferromagnetic", "kind_of_order_is_decided_in_this_method": false}, "notes_on_the_results": {"notes": ["The plasma frequency is 2.29 eV along a, 1.39 along c and 1.11 along b, with a root mean square of 1.67. On their own k-mesh, these sums have 0.72 states per eV and atom at the Fermi level.", "The resistivity times λ is 24.2 × 10⁻¹⁶ Ω m² along a, 57.1 along c and 78.0 along b, with a harmonic mean of 41.8.", "The remaining notes are on the crystal's structure and ground state.", "The magnetic order is undecided, since the lowest states are too close to rank with confidence.", "Spin–orbit coupling takes the ground state's density of states at the Fermi level from 0.79 to 0.99 per eV per atom. So large a change may come from a sharp peak, and is then unreliable."]}, "run_times": {"this_property": ["r²SCAN single point with band energies, 13 runs (18 atoms, 240 k-points, spin-polarised): from 68 s (bands at 38 k-points) to 8.3 min (bands at 397 k-points) on 16 vCPUs, summing to 62 min.", "BoltzTraP2, band interpolation and Boltzmann transport, 5 runs (18 atoms, 22 bands): from 3 s (38 irreducible k-points) to 20 s (1,586 irreducible k-points) on 4 vCPUs (Intel Xeon), summing to 36 s.", "Together these used 17 vCPU-hours."]}}